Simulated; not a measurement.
{"fragment": "(CH3)3CNH2", "formula": "C4H11N", "covered_by": "(EtCp)*, 3 in the cell, or 1.9 a nm²", "abbreviations": {"EtCp": "ethylcyclopentadienyl, C7H9"}, "face": "Rh(111)", "about": "Part of a network of reactions for the thermal atomic layer deposition of Rh on itself. The slab was cut from the crystal at rev-vdW-DF2's lattice (a = 3.811 Å), and is 6.6 Å thick, with its lowest 50% of atoms held. In rev-vdW-DF2's tests of this slab with Cl, CO and an adatom, a finer k-mesh than the energies' moved an energy of adsorption by up to 0.01 eV (0.6%), a wider cell (where the site was the same) by 0.04 eV (2.1%), and more held layers by 0.06 eV (3.0%), where the percentages are of those energies' mean size. The clean slab has no moment in rev-vdW-DF2, but r²SCAN+rVV10 has a magnetic state that is 3 meV an atom lower, which isn't used.", "method": "Plane-wave PAW DFT in our DFT code. rev-vdW-DF2 made the structures and vibrations, from starts that learned potentials proposed, and r²SCAN+rVV10, optB88-vdW and RPBE are single points on those structures. optB88-vdW is close kin to rev-vdW-DF2, so their agreement shows little. RPBE has no dispersion, so it binds large fragments too weakly, to the slab and to each other. A star marks what is adsorbed. Energies are electronic, with no zero-point energy unless they say so. PET-MAD ran with D3 dispersion. The slab is Rh100, with its lowest 50 atoms held, in a cell of 1.57 nm² by 25 Å, with a dipole correction. Its k-mesh is 2×2 shifted for structures and 3×3 for energies, which are extrapolated from a Gaussian smearing of 0.2 eV. Each energy had a search for lower electronic states. rev-vdW-DF2's also tested for a magnet, and the other methods have spin only where it found one. In a bond or a structure the slab's atoms are marked (s) and the layer's (l), and z is from the slab's highest atom under the layer alone. Atoms count as bonded within 1.22 times the sum of their covalent radii plus 0.1 Å, and hollows of different stacking aren't told apart. Wavenumbers are with the slab held still, so by the reduced mass the stretch of a bond to one of its atoms is too low, by up to about half where that atom is much the lighter. The layer is held still too, so the stretch of a heavy atom's bond to one of its light atoms can be several times too low. The layer's copies are spectators, and whatever the equation names is added to them. Every structure has that same count, which stay whole on the slab but are arranged anew, and its energy is taken against the layer alone, as its own search arranged it, which needn't be the lowest way. What is added can squeeze the spectators into the rest of a small cell, which can cost more than on a wide face at this coverage. Only a metal atom that is added, bare or in a complex, may bond to spectators, and not if one of its ligands is their like. Any other bond to one counts as another species, and so as another step. Whether such a layer would form, or last at a process's temperature, isn't tested here.", "the_layer_alone_in_rev-vdW-DF2": {"copies_by_their_bonds": {"C to 1 Rh (×5)": 3}}, "known_errors": ["Against 9 binding energies of H, O and small molecules on Ru, Rh and Ir, derived from measurements, the mean absolute error was 0.33 eV (29% of the mean size) in rev-vdW-DF2, 0.49 (43%) in r²SCAN+rVV10, 0.33 (29%) in optB88-vdW and 0.29 (25%) in RPBE. In rev-vdW-DF2, all of them were too strong. RPBE's error is mostly that of NH₃ and two alkanes, which it binds too weakly or not at all. In rev-vdW-DF2, 7 differences between them of over 0.2 eV (0.61 on average) were 25% off, and 100% had the right sign. So rev-vdW-DF2 missed our pass mark (0.2 eV and 25%, with differences under 50% off and 85% right in sign). Trends between faces are barely tested. No measured case had a halogen, a precursor or a large ligand, or was on Mo or a compound.", "That check is of clean faces. Among spectators only two values were checked, water's binding among O on Ru and CO's barrier to burning among O on Rh (with 0.44 of a layer, against the measured 0.5), and the mean absolute error was 0.18 eV (20% of the mean size) in rev-vdW-DF2, 0.33 (37%) in r²SCAN+rVV10, 0.18 (21%) in optB88-vdW and 0.27 (30%) in RPBE. These are too few for a pass.", "A lower arrangement may exist. A fragment that is no step's reactant has seldom had such a start.", "Of 161 random states and tops on covered faces, a search twice as long from another seed found one lower by over 0.1 eV for 29 (18%), by 1.12 eV at most, and only a higher one for 25. It found one for 1 of the 2 that had none.", "In 14 random cases with no spin in the narrower cells, VASP's r²SCAN+rVV10 gave the saddles' heights over their two ends within 0.008 eV of this program's on average (1.0% of their mean size), and 0.04 eV at worst."], "search": "The learned potential PET-MAD relaxed 69 starts, and then 32 changes to the lowest. Another learned potential relaxed the lowest again. DFT relaxed 4 of the proposed structures.", "reaction": "(CH3)3CNH2(g) → (CH3)3CNH2*", "its_energy_eV": {"covered": {"rev-vdW-DF2": -1.16, "r²SCAN+rVV10": -1.28, "optB88-vdW": -1.3, "RPBE": -0.18, "range": "1.12 eV, 114% of their mean size (0.14 eV without RPBE)", "signs": "agree"}, "clean": {"rev-vdW-DF2": -1.44, "r²SCAN+rVV10": -1.67, "optB88-vdW": -1.51, "RPBE": -0.32}}, "rise_from_the_clean_face_eV": {"rev-vdW-DF2": 0.28, "r²SCAN+rVV10": 0.39, "optB88-vdW": 0.21, "RPBE": 0.14, "range": "0.25 eV, 98% of their mean size (0.18 eV without RPBE)", "signs": "agree"}, "in_rev-vdW-DF2": {"bonded": "N to 1 Rh", "bonded_on_the_clean_face": "N to 1 Rh", "bonds_to_the_slab_Å": {"N14–Rh(s)": [2.18]}, "own_bonds_Å": {"C1–C5": 1.52, "C5–C6": 1.54, "C5–C10": 1.53, "C5–N14": 1.5}, "bader_charge_e": 0.13, "bader_charges_e": {"C1": 0.0, "C5": 0.32, "C6": 0.02, "C10": 0.0, "N14": -0.93}, "work_function_eV": {"the_layer_alone": 3.77, "with_it": 3.48}, "wavenumbers_cm-1": "50 63 72 100 132 192 224 271 279 323 359 397 431 524 581 734 863 906 917 930 984 988 1056 1094 1175 1227 1294 1342 1345 1371 1404 1410 1414 1430 1445 1451 1547 2840 2856 2930 2954 2962 2995 2996 3001 3011 3271 3339", "to_the_nearest_spectators_Å": ["H2–H(l) 2.29", "H9–H(l) 2.29", "H16–H(l) 2.45"], "structure_Å": "C1 0.00 0.00 3.11; H2 0.88 0.66 3.17; H3 -0.51 0.20 2.15; H4 -0.68 0.26 3.93; C5 0.40 -1.47 3.20; C6 1.16 -1.72 4.52; H7 2.06 -1.08 4.58; H8 0.52 -1.49 5.38; H9 1.47 -2.77 4.59; C10 -0.82 -2.38 3.11; H11 -1.37 -2.20 2.17; H12 -1.49 -2.19 3.96; H13 -0.53 -3.44 3.12; N14 1.34 -1.79 2.07; H15 1.66 -2.76 2.18; H16 2.19 -1.21 2.16; Rh(s) 1.06 -1.70 -0.09; H(l) 0.74 2.82 2.44; H(l) 2.12 -4.95 4.90; H(l) 4.61 -1.29 2.56"}, "notes": ["Some of the clean face's values are from a cell of another width."], "run_times": ["a search for a fragment's layers with the learned potential PET-MAD (196 atoms): 5,414 s on 16 vCPUs (AMD EPYC).", "anneals by molecular dynamics, and relaxations with a learned potential, and not DFT (148 atoms): 151 s on one shared H100.", "relaxations with a learned potential, and not DFT, 2 runs (148 to 164 atoms): 2 s each on one shared H100.", "rev-vdW-DF2 relaxation of a slab in our DFT code, 8 runs (148 to 164 atoms): 280 to 884 s each on 16 vCPUs (AMD EPYC, Intel Xeon).", "rev-vdW-DF2 single point on a slab in our DFT code, with a search for lower electronic states, 4 runs (148 to 164 atoms): 108 to 1,848 s each on 16 vCPUs (AMD EPYC, Intel Xeon).", "a search for a fragment's poses with the learned potential PET-MAD (116 atoms): 995 s on 16 vCPUs (Intel Xeon).", "a search for a fragment's poses among spectators with the learned potential PET-MAD (164 atoms): 787 s on 16 vCPUs (Intel Xeon).", "r²SCAN+rVV10 single point on a slab in our DFT code, with a search for lower electronic states, 2 runs (148 to 164 atoms): 562 to 860 s each on 16 vCPUs (AMD EPYC, Intel Xeon).", "optB88-vdW single point on a slab in our DFT code, with a search for lower electronic states, 2 runs (148 to 164 atoms): 185 to 369 s each on 16 vCPUs (AMD EPYC, Intel Xeon).", "RPBE single point on a slab in our DFT code, with a search for lower electronic states, 2 runs (148 to 164 atoms): 149 to 224 s each on 16 vCPUs (AMD EPYC).", "rev-vdW-DF2 force constants of an adsorbate by finite differences in our DFT code, 3 runs (164 atoms): 1,048 to 1,366 s each on 16 vCPUs (AMD EPYC)."]}